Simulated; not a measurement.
{"formula": "Zr9Pt11", "space_group": "I4/m", "property": "surface energy and work function", "of": {"face": "(3 2 1)", "terminations": ["Pt, with Zr2Pt2 at 0.15 Å beneath it as cut", "Pt, with Pt at 0.47 Å and Zr2Pt2 at 0.63 Å beneath it as cut"]}, "method": {"name": "r²SCAN on a slab", "program": "dft", "known_error": "In our r²SCAN tests, work functions were 0.2 eV too low on average and up to 0.7 (37 faces of 16 crystals), and five elements' mean surface energies within 21% of measurement; compounds' are untested."}, "notes": ["The surface stress is rough: in our test on one face of a metal, it went from 0.8 to 1.9 N/m with the mesh and the thickness.", "The slab's two sides differ, so its energy and stress are their means, and any pair of numbers is in the order of the terminations.", "The slab is bare and stoichiometric. A learned potential (PET-OMat) chose its cut and starting positions, from which r²SCAN relaxed it, with its middle held. A reconstruction may have been missed, and no other thickness was tried.", "The values leave out spin–orbit coupling."], "caution": "Some of these results are doubtful; see the notes after them.", "structure": {"cell": {"a": 10.433, "c": 6.813}, "sites": [["Zr", "2a", 0, 0, 0], ["Zr", "8h", 0.0951, 0.3076, 0], ["Zr", "8h", 0.2492, 0.5819, 0], ["Pt", "2b", 0, 0, 0.5], ["Pt", "4d", 0, 0.5, 0.25], ["Pt", "16i", 0.115, 0.7708, 0.2086]], "relaxed_in": "r²SCAN", "starting_structure": "a calculated one from the Materials Project", "slab": {"atoms": 80, "thickness_A": 10.7, "surface_cell": {"a": 8.13, "b": 17.16, "gamma": 86.7}}}, "values": {"mean_surface_energy_J_per_m2": 1.58, "work_function_eV": [3.85, 3.94], "mean_tensile_surface_stress_averaged_over_directions_N_per_m": 0.9, "outer_atoms_move_out_from_slab_middle_A": [{"Pt": -0.28}, {"Pt": -0.37}]}, "ground_state": {"method": "r²SCAN", "program": "dft", "energy_above_hull_meV_per_atom": 98, "magnetic_order": "none"}, "notes_on_the_results": {"notes": ["Relaxed in the learned potential, the crystal itself gains a little by distorting, which may have lowered this surface energy by up to 0.10 J/m².", "The cut breaks 28.0 Zr–Pt (2.74 to 3.41 Å), 10.8 Pt–Pt (2.90 to 3.41 Å) and 10.1 Zr–Zr (3.28 to 3.46 Å) bonds per nm², for the two new faces together.", "Another cut of this face gives 1.6 J/m², as the mean of its two sides."]}, "run_times": {"this_property": ["The learned potential PET-OMat, first guess at the structure, which DFT may not use (20 atoms): 10 s on 4 vCPUs (AMD EPYC).", "The learned potential PET-OMat, screening and relaxations of candidate slabs, 4 runs (at most 112 atoms): from 1.9 min (1 face) to 9.2 min (14 faces) on 16 vCPUs (AMD EPYC), summing to 17 min.", "r²SCAN relaxation in a fixed cell, 7 runs (cell with vacuum): from 9.5 min (40 atoms, 24 k-points, 5 steps) to 3.5 h (80 atoms, 15 k-points, 12 steps) on 16 vCPUs, summing to 6.9 h.", "r²SCAN single point, 4 runs: from 4.2 min (40 atoms, 336 k-points) to 13 min (80 atoms, 28 k-points, cell with vacuum) on 32 vCPUs, summing to 29 min.", "r²SCAN single point, 7 runs: from 2.8 min (20 atoms, 700 k-points) to 6.9 min (40 atoms, 49 k-points, cell with vacuum) on 16 vCPUs, summing to 27 min.", "Together these used 138 vCPU-hours.", "These runs were for 7 cuts of its faces together."]}}